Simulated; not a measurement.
{"title": "Diffusion of Bi through Ru₂Al₃, by Ru vacancies", "series": ["Bi in intermetallic compounds, on a host atom's site", "Guests in Ru₂Al₃, on the Ru site"], "method": "Plane-wave PAW DFT in our DFT code, in a neutral periodic cell of the ideal crystal, of fixed size, at 0 K, with no zero-point energy or spin–orbit coupling. The learned potentials PET-MAD-S 1.6 and PET-OMat-S 1.0 proposed starting structures, and give none of the values. r²SCAN relaxed them with quicker settings: a 2×2×2 k-mesh, a smearing of 0.2 eV, coarser grids, larger cores for a host's late metals, and plane waves that fade out around 390 eV. r²SCAN's energies are single points at those structures, on a 5×5×5 mesh (interpolated from a coarser one) with that cutoff at 450 eV and a search for lower electronic and magnetic states, and are extrapolated from a smearing of 0.1 eV to none. PBEsol, RPBE and optB86b-vdW gave single points on the coarse mesh, with spin only where r²SCAN has moments and with those structures stretched to each one's own lattice, and take r²SCAN's correction for the mesh.", "search": "As the barrier was high, each potential led a search of its own. In the one that is kept, the potential found 30 forms and tried 101 paths between them. Over both, r²SCAN made 38 relaxations, screened the saddles that could matter by single points, and made 23 climbing-image elastic bands, from bent starts. No saddle's vibrations were calculated. The search allows one vacancy, within 5.5 Å of the guest, and at most one host atom on a wrong site, so it leaves out clusters of vacancies. This is diffusion through the perfect lattice, while in a real film grain boundaries are often much faster.", "definitions": "The migration barrier is the highest saddle of the lowest path found on which the guest can travel without end, over the defect's lowest form. The pair has to travel as a whole, so the vacancy must also get round the guest, or leave it and come back. A binding energy is positive where the two attract. The activation energies are the highest saddle over the lone guest on its site, with and without the cost of making the vacancy, and hold at low temperature while few guests are paired. But where a vacancy costs less than the binding energy, most guests on these sites are paired in equilibrium, so the one with equilibrium vacancies counts from the pair, and equals the migration barrier. Clusters aren't allowed for. A guest that prefers another sort of site has to pay that difference too. A removed host atom goes to a reservoir at either of two limits. Each is where the host meets that pure element (hexagonal close-packed Ru; face-centred cubic Al) or, if that comes first, where the other element's vacancies cost nothing. Each method has its own limits, which are named as in r²SCAN. These are outer bounds, which ignore antisites, the host's other compounds and any that the guest would form. A relaxation volume is by how much the defect would swell the crystal at a fixed shape (which the bulk modulus also assumes), and directions are on the conventional cell's three axes.", "known_errors": "Against measurements, the main method's activation energies with equilibrium vacancies, taken at a pure element's chemical potential or midway between the two and not at these records' narrower limits, were 51% off on average (2.25 eV, and at worst 101% too high, for Mo in MoSi₂) for 10 cases in TiC, ZrC, NbC, NiAl, MoSi₂, TiSi₂, CoSi₂ and TiN, and 9 were too high. That misses our mark for the values. The other functionals erred alike. The cell's size and the search's limits explain a part. The rest, which wasn't tested, is probably that real samples are off stoichiometry, and diffuse by clusters of defects or along boundaries. So diffusion in a real film may be many decades faster. The barrier wasn't checked apart from the other terms. In tests, a final mesh 1.6 times as dense moved 9 barriers by 0.01 eV on average (0.4% of their size, and 0.03 eV at most), and 21 vacancies' formation energies by 0.03 eV on average (1.4% of their size, and 0.13 eV at most). Cells of twice the size moved 14 barriers by 0.09 eV on average (3.0% of their size, and 0.39 eV at most), and 12 vacancies' formation energies by 0.07 eV on average (2.3% of their size, and 0.29 eV at most). VASP in our DFT code's place moved 7 barriers by 0.01 eV on average (0.3% of their size, and 0.02 eV at most), and 4 vacancies' formation energies by 0.01 eV on average (0.3% of their size, and 0.02 eV at most). The search can miss a lower path or form. Of 53 routes that a test searched again, twice as hard and with other potentials, 4 ended with a saddle or a resting form over 0.1 eV lower, and 2 with one that much higher, by up to 23% of the barrier. Binding energies are less sure in proportion. The denser mesh moved 7 of them by 0.03 eV on average (9% of their size, and 0.06 eV at most), and the larger cells moved 10 by 0.04 eV (10%, and 0.14 eV at most).", "doubts": ["Some of these results are doubtful; see the notes after them."], "host": {"name": "Ru₂Al₃", "structure": "Os₂Al₃ type", "space_group": "I4/mmm (139)", "r²SCAN lattice constants, Å": [3.077, 3.077, 14.287], "r²SCAN bulk modulus, GPa": 194, "supercell": "125 sites, at least 13.01 Å from their images", "formation energy, eV per atom": {"r²SCAN": -0.77, "PBEsol": -0.67, "RPBE": -0.67, "optB86b-vdW": -0.67}, "r²SCAN mean Bader charges, e": {"Ru": -2.96, "Al": 1.98}, "r²SCAN chemical potentials, in eV from the pure elements'": {"Ru-rich": {"Ru": 0.0, "Al": -1.28}, "Al-rich": {"Ru": -1.91, "Al": 0.0}}}, "values": {"migration barrier, eV": {"r²SCAN": 3.85, "PBEsol": 3.72, "RPBE": 3.42, "optB86b-vdW": 3.54}, "vacancy's formation energy, eV": {"against pure Ru": {"r²SCAN": 2.63, "PBEsol": 2.42, "RPBE": 2.33, "optB86b-vdW": 2.38}, "Ru-rich": {"r²SCAN": 2.63, "PBEsol": 2.42, "RPBE": 2.33, "optB86b-vdW": 2.38}, "Al-rich": {"r²SCAN": 0.71, "PBEsol": 0.74, "RPBE": 0.64, "optB86b-vdW": 0.71}}, "activation energy with equilibrium vacancies, eV": {"Ru-rich": {"r²SCAN": 5.57, "PBEsol": 5.27, "RPBE": 4.91, "optB86b-vdW": 5.09}, "Al-rich": {"r²SCAN": 3.85, "PBEsol": 3.72, "RPBE": 3.42, "optB86b-vdW": 3.54}}, "binding energy of the lowest pair, eV": {"PBEsol": 0.86, "RPBE": 0.83, "optB86b-vdW": 0.83}, "activation energy at a fixed concentration of vacancies, eV": {"r²SCAN": 2.94, "PBEsol": 2.85, "RPBE": 2.58, "optB86b-vdW": 2.71}, "r²SCAN binding energy of a pair 4.66 Å apart, partly with the quicker settings, eV": 0.19, "the path's highest hop that moves the guest": {"in which": "the guest moves 3.23 Å", "its top over the lowest pair, eV": {"r²SCAN": 2.35, "PBEsol": 2.26, "RPBE": 2.05, "optB86b-vdW": 2.1}}, "directions": "That barrier is for travel within the (0 0 1) plane or any equivalent. A vacancy that goes further than 5.5 Å from the guest wasn't tried, and might open more directions at that barrier.", "migration barrier in all three dimensions (an upper bound), eV": {"r²SCAN": 6.79, "PBEsol": 6.58, "RPBE": 6.06, "optB86b-vdW": 6.25}}, "rates": {"about": "Each is log₁₀ of a rate in s⁻¹, as ν exp(−E/kT) with that functional's energy. ν is 4.2 THz, the frequency in a sine-shaped well of the limiting hop's r²SCAN height, length and mass. That leaves out the entropy and the number of equivalent hops, which can add two or more decades, and an error of 0.1 eV is 0.75 decades at 400 °C.", "one pair's passages over the highest saddle": {"100 °C": {"r²SCAN": -39.4, "PBEsol": -37.6, "RPBE": -33.5, "optB86b-vdW": -35.2}, "400 °C": {"r²SCAN": -16.2, "PBEsol": -15.2, "RPBE": -13.0, "optB86b-vdW": -13.9}, "800 °C": {"r²SCAN": -5.5, "PBEsol": -4.8, "RPBE": -3.4, "optB86b-vdW": -4.0}}}, "the lowest form, in r²SCAN": {"form": "The guest is on a site of Al, 0.34 Å from its centre. Empty or shared site: Ru (2.2 Å from the guest). An atom of Al (2.8 Å from the guest) stands on a site of Ru.", "guest's nearest atoms' distances, Å": {"Ru": [2.64, 2.74, 2.98], "Al": [2.73, 2.79, 2.85, 2.86, 2.89, 2.91, 3.0, 3.01, 3.33, 3.41]}, "guest's Bader charge, e": -0.87, "guest's Bader volume, Å³": 26.0, "guest's moment, μB": 0.0, "relaxation volume, Å³": 14.2, "atoms around the guest (x y z from it, Å)": "Ru -1.40 1.87 -1.23; Al -1.47 -1.32 1.89; Ru 1.68 1.80 -1.19; Al 1.94 -1.38 -1.46; Al 1.75 -1.30 1.84; Al -1.40 1.85 1.68; Al 0.10 -2.88 0.13; Al 0.13 0.45 -2.87; Ru 0.15 0.28 2.97; Al 1.68 1.84 1.67; Al -3.00 0.30 0.05; Al 3.30 0.37 0.13; Al 0.15 3.41 0.06"}, "the highest saddle, in r²SCAN": {"on a hop in which": "an atom of Ru moves 3.07 Å", "that atom's nearest atoms' distances, Å": {"Al": [2.35, 2.35, 2.45, 2.45]}, "guest's nearest atoms' distances, Å": {"Al": [2.79, 2.79, 2.81, 2.82, 2.82, 2.82, 2.87, 2.87, 3.2], "Ru": [2.95, 3.08, 3.1, 3.1, 3.11]}, "guest's Bader charge, e": -0.75, "guest's Bader volume, Å³": 24.7, "guest's moment, μB": 0.0, "relaxation volume, Å³": 20.8, "atoms around the guest (x y z from it, Å)": "Al 1.62 1.92 -1.21; Al 1.62 -1.92 -1.21; Al -1.78 1.73 -1.32; Al -1.78 -1.74 -1.32; Al 1.58 1.69 1.62; Al 1.58 -1.69 1.62; Al -1.72 1.65 1.60; Al -1.71 -1.65 1.60; Ru 2.94 0.00 0.21; Ru 1.45 0.00 -2.72; Ru -0.09 3.09 0.28; Ru -3.10 0.00 0.22; Ru -0.09 -3.09 0.28; Al -0.07 0.00 3.20"}, "path": {"about": "Energies here are r²SCAN's with the quicker settings, over form A, which is the lowest with the final ones. These hops can be repeated without end, and each round advances the guest by 3.08 Å along [1 0 0] on average.", "forms": {"A": {"energy, eV": 0.0, "form": "The guest is on a site of Al, 0.34 Å from its centre. Empty or shared site: Ru (2.2 Å from the guest). An atom of Al (2.8 Å from the guest) stands on a site of Ru."}, "B": {"energy, eV": 0.35, "form": "The guest is on a site of Ru, 0.26 Å from its centre. Empty or shared site: Al (2.3 Å from the guest). An atom of Al (3.1 Å from the guest) stands on a site of Ru."}, "C": {"energy, eV": 0.4, "form": "The guest is on a site of Ru, 0.11 Å from its centre. Empty site: Ru (3.2 Å from the guest)."}, "D": {"energy, eV": 1.06, "form": "The guest is on a site of Ru, 0.05 Å from its centre. Empty site: Ru (4.3 Å from the guest)."}, "E": {"energy, eV": 0.33, "form": "The guest is on a site of Ru, 0.09 Å from its centre. Empty site: Ru (2.9 Å from the guest)."}}, "hops": [{"from": "A", "to": "B", "in which": "the guest moves 1.98 Å", "top, eV": 0.64}, {"from": "B", "to": "C", "in which": "an atom of Al moves 2.58 Å", "top, eV": 1.29}, {"from": "C", "to": "D", "in which": "an atom of Ru moves 3.03 Å", "top, eV": 3.05}, {"from": "D", "to": "E", "in which": "an atom of Ru moves 3.07 Å", "top, eV": 3.8}, {"from": "E", "to": "D", "in which": "an atom of Ru moves 3.07 Å", "top, eV": 3.8}, {"from": "D", "to": "C", "in which": "an atom of Ru moves 3.03 Å", "top, eV": 3.05}, {"from": "C", "to": "C", "in which": "the guest moves 3.23 Å", "top, eV": 2.36}, {"from": "C", "to": "B", "in which": "an atom of Al moves 2.58 Å", "top, eV": 1.29}, {"from": "B", "to": "A", "in which": "the guest moves 1.98 Å", "top, eV": 0.64}]}, "notes_on_the_results": {"doubts": ["A host atom's hop limits the path, and atoms can take wrong sites well under its top. Cycles with two host atoms on wrong sites weren't tried, so the barrier is an upper bound.", "The host's atoms are arranged otherwise in the lowest pair than round the lone vacancy. The other methods take r²SCAN's choice for each, which may itself make their binding energies differ."]}, "run_times": ["r²SCAN relaxation of the perfect supercell, in our DFT code (125 atoms): 48 s on 16 vCPUs (AMD EPYC).", "r²SCAN single points at the full cutoff, on the fine mesh with a search for lower electronic states, and on the coarse mesh, in our DFT code, 8 runs (124 to 125 atoms): 29 to 41 s each on one H100.", "single points in PBEsol, RPBE, optB86b-vdW, in our DFT code, 4 runs (124 to 125 atoms): 10 to 29 s each on one H100.", "relaxations of a reference crystal or molecule in each functional, in our DFT code, 8 runs (1 to 6 atoms): 5 to 60 s each on 8 vCPUs (AMD EPYC).", "a search for forms and paths with the learned potential PET-MAD-S 1.6, which only proposes structures (124 atoms): 1,157 s on 8 vCPUs (AMD EPYC).", "a stretch of the search for the lowest path, which is many r²SCAN relaxations and elastic bands, in our DFT code, 2 runs (124 atoms): 198 to 248 s each on one H100.", "a search for forms and paths with the learned potential PET-OMat-S 1.0, which only proposes structures (124 atoms): 1,938 s on 8 vCPUs (AMD EPYC).", "a search for single sites' forms with the learned potential PET-MAD-S 1.6, which only proposes structures, 2 runs (124 to 125 atoms): 81 to 248 s each on 4 vCPUs (AMD EPYC, Intel Xeon).", "r²SCAN relaxations of one site, in our DFT code, 2 runs (124 to 125 atoms): 43 to 99 s each on 8 vCPUs (AMD EPYC, AMD EPYC 9755)."]}